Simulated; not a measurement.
{"formula": "La2SbTe", "space_group": "Pmmn", "property": "relaxed structure and formation energy", "method": {"name": "r²SCAN+rVV10", "program": "dft"}, "notes": ["A learned potential took the relaxation's first steps, and DFT finished it. No distortion of lower symmetry was looked for, except any that an order of spins or orbitals brings, so the crystal may be unstable against one.", "The values with spin–orbit coupling rest on a further run, with no atom moved. All the others leave it out.", "The hull is built from a list of measured and predicted phases of these elements, in the same method. Most of those were relaxed by a learned potential and then loosely by DFT, which in a few left the potential's cell as it was.", "The states at the Fermi level are averaged over about 0.1 eV.", "A label such as La1 counts that element's sites, in the structure's order.", "The formation energy is relative to double hcp La, rhombohedral Sb and trigonal Te."], "values": {"formation_energy_eV_per_atom": -1.721, "energy_above_hull_meV_per_atom": 0, "cohesive_energy_eV_per_atom": 5.16, "band_gap_eV": 0.0, "states_at_fermi_level_per_eV_per_atom": 0.45, "unenhanced_sommerfeld_coefficient_mJ_per_K2_per_mol_of_atoms": 1.05, "density_g_per_cm3": 6.38, "volume_Å3_per_atom": 34.28, "magnetic_order": "none", "formation_energy_with_spin_orbit_eV_per_atom": -1.72, "band_gap_with_spin_orbit_eV": 0.0, "states_at_fermi_level_with_spin_orbit_per_eV_per_atom": 0.45, "dimensions_of_bonding": 3, "is_polar": false, "nearest_neighbours_Å": {"La–Sb": 3.19, "La–Te": 3.25}, "neighbours": {"La1": "4 Sb (2 at 3.22 and 2 at 3.25 Å) and 2 Te at 3.30 Å", "La2": "2 Sb at 3.19 Å and 4 Te (2 at 3.25 and 2 at 3.29 Å)", "Sb": "6 La (2 at 3.19, 2 at 3.22 and 2 at 3.25 Å) [octahedron]", "Te": "6 La (2 at 3.25, 2 at 3.29 and 2 at 3.30 Å) [TeLa₆ octahedron]"}, "lowest_mixture_of_other_formulas": [{"formula": "La3Sb2Te", "space_group": "Immm", "share_of_atoms": 0.5, "formation_energy_eV_per_atom": -1.672, "structure_is_from": "Alexandria"}, {"formula": "La3SbTe2", "space_group": "Immm", "share_of_atoms": 0.5, "formation_energy_eV_per_atom": -1.768, "structure_is_from": "Alexandria"}], "energy_above_that_mixture_meV_per_atom": -1}, "structure": {"origin_choice": 2, "cell": {"a": 4.595, "b": 6.493, "c": 9.192}, "sites": [["La", "2a", 0.25, 0.25, 0.1184], ["La", "2a", 0.25, 0.25, 0.6318], ["Sb", "2b", 0.25, 0.75, 0.1269], ["Te", "2b", 0.25, 0.75, 0.624]], "relaxed_in": "r²SCAN+rVV10", "before_relaxation": {"source": "a calculated one from the Alexandria database", "space_group": "Pmmn", "origin_choice": 2, "cell": {"a": 4.611, "b": 6.51, "c": 9.206}, "sites": [["La", "2a", 0.25, 0.25, 0.119], ["La", "2a", 0.25, 0.25, 0.6315], ["Sb", "2b", 0.25, 0.75, 0.1266], ["Te", "2b", 0.25, 0.75, 0.6239]]}}, "notes_on_the_results": {"notes": ["Through its 2 Te, La1 shares an edge with 1 La, and corners with 8 La (La–Te–La 88 to 180°). Through its 4 Te, La2 shares edges with 5 La, and corners with 10 La (La–Te–La 89 to 180°). That count leaves out Sb.", "Another structure of this formula, one built by analogy with a form of Tm₂SbTe, in space group R-3m, lies 4 meV per atom below the crystal, which counts as a tie, and has nearly the same volume.", "No lower state came from starting with parallel spins."], "on_the_method": {"known_error": "On compounds with a large volume per atom in our tests, it missed measured formation enthalpies by 0.06 eV per atom and volumes by 1.7% on average. Its competing phases and elements may have used any of our builds. Put on one zero, their energies agreed within 0.13 meV per atom in nine of ten, but about one magnetic run in fifty ended in another state."}}, "run_times": {"relaxation_and_ground_state": ["The learned potential PET-MAD, first guess at the structure, which DFT may not use (8 atoms): 12 s on 4 vCPUs (AMD EPYC).", "r²SCAN+rVV10 single point, 4 runs (8 atoms): from 14 s (120 k-points, light settings) to 26 s (120 k-points, spin-polarised, light settings) on 4 vCPUs (Intel Xeon), summing to 79 s.", "r²SCAN+rVV10 single point (8 atoms, 320 k-points): 12 s on 16 vCPUs (Intel Xeon).", "r²SCAN+rVV10 relaxation (8 atoms, 140 k-points, 4 steps): 17 s on 16 vCPUs (AMD EPYC).", "r²SCAN+rVV10 single point with band energies (8 atoms, 180 k-points, bands at 162 k-points): 22 s on 16 vCPUs (Intel Xeon).", "r²SCAN+rVV10 single point with density of states (8 atoms, 108 k-points, 864-point k-mesh for the density of states): 19 s on 16 vCPUs (Intel Xeon).", "r²SCAN+rVV10+SOC single point with density of states (8 atoms, 108 k-points, 864-point k-mesh for the density of states): 58 s on 16 vCPUs (Intel Xeon).", "Together these used 40 vCPU-minutes."]}}